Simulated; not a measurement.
{"formula": "CrAu14Sb", "space_group": "Amm2", "property": "orbital make-up of the electronic states", "method": {"name": "r²SCAN, with Löwdin's projections of the states", "program": "our DFT code", "known_error": "In our tests on 61 crystals, our DFT code and VASP agreed within 0.05 eV on a centre and 1 point on a share nine times in ten, but another choice of orbitals often changes a share by 10 to 60% of itself, and typically moves a centre by 0.1 eV, or by 0.3 for an early metal's d and 0.7 for a metal's p."}, "notes": ["Our DFT code projects the states on free atoms' orbitals, made orthogonal by Löwdin's method, and our own script averages over energy, so counts and shares are approximate.", "A shell's centre is the mean energy of the middle 80% of its filled states, over all its element's atoms, and its marks are the means around their 10% and 90% points. Its count includes its share of the bonds, so a formally empty shell has one too.", "Energies are from the Fermi level, and states are counted down to −12 eV, or −17 for Cr 3d, Sb 5s and Sb 5p. A shell may have gaps between its marks, so its centre is a mean and needn't be a level. Weight in a distant band can pull a mark far out, and the centre too.", "Densities of states are of both spins, and are converged to about 5%, except beside narrow peaks and in dips. Those at the Fermi level are averaged over about 0.1 eV, so beside a steep edge they take in its tail.", "These states are calculated without spin–orbit coupling, which would split Au 5d and Sb 5p.", "The remaining notes are on the crystal's structure and ground state.", "r²SCAN puts the magnetic metals Cr, Fe and Co too low in energy beside many of their compounds, so one that has been made can seem unstable, most of all where that element is among its competing phases.", "r²SCAN can give a metal moments that are too large, or that the real one lacks, and can choose the wrong order."], "caution": "Some of these results are doubtful; see the notes after them.", "values": {"filled_shells": {"Cr 3d": {"electrons_per_atom": 5.0, "centre_eV": -1.55, "lower_mark_eV": -4.6, "upper_mark_eV": -0.6}, "Au 5d": {"electrons_per_atom": 9.8, "centre_eV": -4.34, "lower_mark_eV": -6.3, "upper_mark_eV": -2.4}, "Sb 5s": {"electrons_per_atom": 1.8, "centre_eV": -9.64, "lower_mark_eV": -11.5, "upper_mark_eV": -2.1}, "Sb 5p": {"electrons_per_atom": 3.5, "centre_eV": -4.43, "lower_mark_eV": -7.5, "upper_mark_eV": -0.7}}, "states_at_the_fermi_level_per_eV_per_atom": 0.29, "mean_states_per_eV_per_atom_in_ranges_from_the_fermi_level": {"−1.5 to 0 eV": 0.45, "−0.3 to 0 eV": 0.33, "0 to 0.3 eV": 0.3, "0 to 1.5 eV": 0.29}, "shares_at_the_fermi_level_percent": {"Au 5d": 25, "Cr 3d": 10, "Sb 5p": 8, "Sb 5s": 1, "the rest": 56}, "states_at_the_fermi_level_per_eV_per_atom_of_its_element": {"Cr 3d": 0.44, "Au 5d": 0.083, "Sb 5s": 0.062, "Sb 5p": 0.39}}, "structure": {"cell": {"a": 9.634, "b": 5.793, "c": 10.233}, "sites": [["Cr", "2a", 0, 0, 0], ["Au", "2b", 0.5, 0, 0.162], ["Au", "2b", 0.5, 0, 0.6639], ["Au", "4c", 0.2456, 0, 0.8313], ["Au", "4c", 0.256, 0, 0.3273], ["Au", "4d", 0, 0.2479, 0.2501], ["Au", "4e", 0.5, 0.2486, 0.9127], ["Au", "8f", 0.2513, 0.2467, 0.0792], ["Sb", "2a", 0, 0, 0.5005]], "relaxed_in": "r²SCAN", "starting_structure": "a calculated one from the Alexandria database"}, "ground_state": {"method": "r²SCAN", "program": "our DFT code", "energy_above_hull_meV_per_atom": 51, "magnetic_order": "antiferromagnetic"}, "notes_on_the_results": {"notes": ["Within 1.5 eV of the Fermi level the density of states, per eV and atom and averaged over about 0.1 eV, is highest (0.57) at −0.95 eV. Within 1.5 eV of the Fermi level it is lowest (0.27) at +1.20 eV.", "The rest of the states lies in shells that aren't named, such as most elements' outer s, or in no orbital, as between the atoms. At the Fermi level it is so large that the named shells are a poor description. Most metals' empty p shells aren't projected on, so their neighbours' counts and shares take in part of that weight."]}, "run_times": {"this_property": ["Our DFT code, r²SCAN single point with density of states (32 atoms, 96 k-points, 588-point k-mesh for the density of states, spin-polarised): 24 min on 16 vCPUs (Intel Xeon)."]}}